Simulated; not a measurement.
{"formula": "LiIO3", "space_group": "Pna2_1", "property": "infrared spectrum", "method": {"name": "r²SCAN, from the harmonic vibrations at Γ and the Born charges", "program": "dft", "known_error": "In our tests of r²SCAN on 200 measured infrared and Raman lines of 41 crystals, half of the frequencies were within 1.6% and nine in ten within 7%, soft ones worst, but no intensity was compared with a measurement."}, "notes": ["By symmetry, the optical modes are 15A2, seen in Raman spectra alone; and 14A1 + 14B1 + 14B2, seen in both Raman and infrared spectra.", "Only a few kinds of bond are examined in naming a mode's motion, so it may also stretch others.", "The lines are at their harmonic, transverse frequencies. Stability away from Γ wasn't calculated. Intensities are areas, averaged over directions and for a mole of the formula as it's written. A relative one has the largest as 100, and is null where symmetry forbids the line. Brackets give the direction of the field that is absorbed. Only the main shares of the kinetic energy are given.", "The values leave out spin–orbit coupling.", "The remaining notes are on the crystal's structure and ground state.", "The gap in r²SCAN is typically 20 to 30% too narrow, by our tests."], "caution": "Some of these results are doubtful; see the notes after them.", "structure": {"cell": {"a": 9.383, "b": 5.813, "c": 5.224}, "sites": [["Li", "4a", 0.0182, 0.0813, 0], ["I", "4a", 0.1808, 0.5727, 0.0411], ["O", "4a", 0.0763, 0.3515, 0.1978], ["O", "4a", 0.1225, 0.8249, 0.2139], ["O", "4a", 0.1522, 0.0274, 0.7043]], "relaxed_in": "r²SCAN", "starting_structure": "a calculated one from the Materials Project"}, "values": {"infrared_active_lines": 42, "strongest_line_cm-1": 769, "its_intensity_km_per_mol": 431, "total_intensity_km_per_mol": 2332, "highest_polar_longitudinal_frequency_cm-1": 860, "lines": [{"frequency_cm-1": 24, "symmetry": "A2", "relative_intensity": null, "raman_active": true, "kinetic_energy": "O 94%", "motion": "turns IO₃ groups"}, {"frequency_cm-1": 50, "symmetry": "A1 (∥ c)", "relative_intensity": 0, "raman_active": true, "kinetic_energy": "I 73%, O 25%", "motion": "shifts IO₃ groups"}, {"frequency_cm-1": 57, "symmetry": "B2 (∥ b)", "relative_intensity": 0, "raman_active": true, "kinetic_energy": "I 70%, O 30%", "motion": "shifts IO₃ groups"}, {"frequency_cm-1": 67, "symmetry": "A1 (∥ c)", "relative_intensity": 0, "raman_active": true, "kinetic_energy": "I 64%, O 35%", "motion": "shifts IO₃ groups"}, {"frequency_cm-1": 72, "symmetry": "A2", "relative_intensity": null, "raman_active": true, "kinetic_energy": "I 71%, O 27%", "motion": "shifts IO₃ groups"}, {"frequency_cm-1": 75, "symmetry": "B1 (∥ a)", "relative_intensity": 0, "raman_active": true, "kinetic_energy": "I 68%, O 29%", "motion": "shifts IO₃ groups"}, {"frequency_cm-1": 98, "symmetry": "B2 (∥ b)", "relative_intensity": 0, "raman_active": true, "kinetic_energy": "I 61%, O 38%", "motion": "shifts IO₃ groups"}, {"frequency_cm-1": 101, "symmetry": "A2", "relative_intensity": null, "raman_active": true, "kinetic_energy": "I 63%, O 33%", "motion": "shifts IO₃ groups"}, {"frequency_cm-1": 123, "symmetry": "B1 (∥ a)", "relative_intensity": 2, "raman_active": true, "kinetic_energy": "I 60%, O 39%", "motion": "shifts IO₃ groups"}, {"frequency_cm-1": 128, "symmetry": "B2 (∥ b)", "relative_intensity": 0, "raman_active": true, "kinetic_energy": "O 73%, I 27%", "motion": "turns IO₃ groups"}, {"frequency_cm-1": 132, "symmetry": "A2", "relative_intensity": null, "raman_active": true, "kinetic_energy": "I 80%, O 19%", "motion": "shifts IO₃ groups"}, {"frequency_cm-1": 132, "symmetry": "B1 (∥ a)", "relative_intensity": 2, "raman_active": true, "kinetic_energy": "O 83%, I 16%", "motion": "turns IO₃ groups"}, {"frequency_cm-1": 159, "symmetry": "A1 (∥ c)", "relative_intensity": 0, "raman_active": true, "kinetic_energy": "O 90%", "motion": "turns IO₃ groups"}, {"frequency_cm-1": 165, "symmetry": "A2", "relative_intensity": null, "raman_active": true, "kinetic_energy": "O 74%, I 16%", "motion": "turns IO₃ groups"}, {"frequency_cm-1": 176, "symmetry": "B1 (∥ a)", "relative_intensity": 3, "raman_active": true, "kinetic_energy": "O 88%", "motion": "turns IO₃ groups"}, {"frequency_cm-1": 181, "symmetry": "B2 (∥ b)", "relative_intensity": 3, "raman_active": true, "kinetic_energy": "O 90%", "motion": "turns IO₃ groups"}, {"frequency_cm-1": 192, "symmetry": "B1 (∥ a)", "relative_intensity": 0, "raman_active": true, "kinetic_energy": "O 79%, I 18%", "motion": "turns IO₃ groups"}, {"frequency_cm-1": 202, "symmetry": "A1 (∥ c)", "relative_intensity": 0, "raman_active": true, "kinetic_energy": "O 91%", "motion": "turns IO₃ groups"}, {"frequency_cm-1": 211, "symmetry": "A2", "relative_intensity": null, "raman_active": true, "kinetic_energy": "O 85%", "motion": "turns IO₃ groups"}, {"frequency_cm-1": 235, "symmetry": "A1 (∥ c)", "relative_intensity": 1, "raman_active": true, "kinetic_energy": "O 81%", "motion": "turns IO₃ groups"}, {"frequency_cm-1": 255, "symmetry": "B2 (∥ b)", "relative_intensity": 0, "raman_active": true, "kinetic_energy": "O 81%", "motion": "turns IO₃ groups"}, {"frequency_cm-1": 268, "symmetry": "A1 (∥ c)", "relative_intensity": 3, "raman_active": true, "kinetic_energy": "Li 82%"}, {"frequency_cm-1": 277, "symmetry": "A2", "relative_intensity": null, "raman_active": true, "kinetic_energy": "Li 91%"}, {"frequency_cm-1": 293, "symmetry": "A1 (∥ c)", "relative_intensity": 2, "raman_active": true, "kinetic_energy": "O 81%", "motion": "bends IO₃ groups"}, {"frequency_cm-1": 295, "symmetry": "B1 (∥ a)", "relative_intensity": 14, "raman_active": true, "kinetic_energy": "O 69%, Li 28%", "motion": "bends IO₃ groups"}, {"frequency_cm-1": 303, "symmetry": "B2 (∥ b)", "relative_intensity": 9, "raman_active": true, "kinetic_energy": "O 90%", "motion": "bends IO₃ groups"}, {"frequency_cm-1": 310, "symmetry": "A1 (∥ c)", "relative_intensity": 3, "raman_active": true, "kinetic_energy": "Li 53%, O 37%"}, {"frequency_cm-1": 315, "symmetry": "A2", "relative_intensity": null, "raman_active": true, "kinetic_energy": "O 76%, Li 17%", "motion": "bends IO₃ groups"}, {"frequency_cm-1": 325, "symmetry": "A2", "relative_intensity": null, "raman_active": true, "kinetic_energy": "O 82%", "motion": "bends IO₃ groups"}, {"frequency_cm-1": 329, "symmetry": "B2 (∥ b)", "relative_intensity": 34, "raman_active": true, "kinetic_energy": "O 79%, Li 16%", "motion": "bends IO₃ groups"}, {"frequency_cm-1": 330, "symmetry": "B1 (∥ a)", "relative_intensity": 16, "raman_active": true, "kinetic_energy": "O 85%", "motion": "bends IO₃ groups"}, {"frequency_cm-1": 332, "symmetry": "A1 (∥ c)", "relative_intensity": 0, "raman_active": true, "kinetic_energy": "O 78%, Li 20%", "motion": "bends IO₃ groups"}, {"frequency_cm-1": 345, "symmetry": "B1 (∥ a)", "relative_intensity": 35, "raman_active": true, "kinetic_energy": "Li 65%, O 31%"}, {"frequency_cm-1": 353, "symmetry": "B2 (∥ b)", "relative_intensity": 37, "raman_active": true, "kinetic_energy": "Li 64%, O 28%"}, {"frequency_cm-1": 357, "symmetry": "A2", "relative_intensity": null, "raman_active": true, "kinetic_energy": "Li 66%, O 30%"}, {"frequency_cm-1": 369, "symmetry": "B2 (∥ b)", "relative_intensity": 7, "raman_active": true, "kinetic_energy": "O 62%, Li 32%", "motion": "bends IO₃ groups"}, {"frequency_cm-1": 384, "symmetry": "B1 (∥ a)", "relative_intensity": 15, "raman_active": true, "kinetic_energy": "O 52%, Li 45%"}, {"frequency_cm-1": 394, "symmetry": "A2", "relative_intensity": null, "raman_active": true, "kinetic_energy": "O 64%, Li 34%", "motion": "bends IO₃ groups"}, {"frequency_cm-1": 395, "symmetry": "A1 (∥ c)", "relative_intensity": 37, "raman_active": true, "kinetic_energy": "Li 52%, O 44%"}, {"frequency_cm-1": 423, "symmetry": "B1 (∥ a)", "relative_intensity": 20, "raman_active": true, "kinetic_energy": "Li 67%, O 30%"}, {"frequency_cm-1": 434, "symmetry": "A1 (∥ c)", "relative_intensity": 39, "raman_active": true, "kinetic_energy": "Li 63%, O 33%"}, {"frequency_cm-1": 444, "symmetry": "A2", "relative_intensity": null, "raman_active": true, "kinetic_energy": "Li 53%, O 41%"}, {"frequency_cm-1": 455, "symmetry": "B2 (∥ b)", "relative_intensity": 0, "raman_active": true, "kinetic_energy": "Li 79%, O 20%"}, {"frequency_cm-1": 479, "symmetry": "B2 (∥ b)", "relative_intensity": 7, "raman_active": true, "kinetic_energy": "Li 82%, O 15%"}, {"frequency_cm-1": 496, "symmetry": "B1 (∥ a)", "relative_intensity": 0, "raman_active": true, "kinetic_energy": "Li 73%, O 23%"}, {"frequency_cm-1": 757, "symmetry": "A1 (∥ c)", "relative_intensity": 0, "raman_active": true, "kinetic_energy": "O 88%", "motion": "stretches I–O antisymmetrically"}, {"frequency_cm-1": 767, "symmetry": "A2", "relative_intensity": null, "raman_active": true, "kinetic_energy": "O 87%", "motion": "stretches I–O antisymmetrically"}, {"frequency_cm-1": 767, "symmetry": "A1 (∥ c)", "relative_intensity": 6, "raman_active": true, "kinetic_energy": "O 89%", "motion": "stretches I–O antisymmetrically"}, {"frequency_cm-1": 769, "symmetry": "B2 (∥ b)", "relative_intensity": 100, "raman_active": true, "kinetic_energy": "O 87%", "motion": "stretches I–O antisymmetrically"}, {"frequency_cm-1": 774, "symmetry": "B1 (∥ a)", "relative_intensity": 63, "raman_active": true, "kinetic_energy": "O 87%", "motion": "stretches I–O antisymmetrically"}, {"frequency_cm-1": 790, "symmetry": "B1 (∥ a)", "relative_intensity": 36, "raman_active": true, "kinetic_energy": "O 86%", "motion": "stretches I–O antisymmetrically"}, {"frequency_cm-1": 796, "symmetry": "B2 (∥ b)", "relative_intensity": 8, "raman_active": true, "kinetic_energy": "O 89%", "motion": "stretches I–O antisymmetrically"}, {"frequency_cm-1": 814, "symmetry": "B2 (∥ b)", "relative_intensity": 7, "raman_active": true, "kinetic_energy": "O 92%", "motion": "stretches I–O"}, {"frequency_cm-1": 819, "symmetry": "A2", "relative_intensity": null, "raman_active": true, "kinetic_energy": "O 92%", "motion": "stretches I–O"}, {"frequency_cm-1": 820, "symmetry": "A1 (∥ c)", "relative_intensity": 22, "raman_active": true, "kinetic_energy": "O 92%", "motion": "stretches I–O"}, {"frequency_cm-1": 833, "symmetry": "B1 (∥ a)", "relative_intensity": 6, "raman_active": true, "kinetic_energy": "O 93%", "motion": "stretches I–O symmetrically"}, {"frequency_cm-1": 860, "symmetry": "A2", "relative_intensity": null, "raman_active": true, "kinetic_energy": "O 88%", "motion": "stretches I–O antisymmetrically"}]}, "ground_state": {"method": "r²SCAN", "program": "dft", "energy_above_hull_meV_per_atom": 0, "magnetic_order": "none"}, "notes_on_the_results": {"notes": ["The Born charges, as means over directions and each element's atoms, are 1.26 for Li, 3.13 for I and −1.47 for O. A line's dipole needn't follow from the mean Born charges, since their principal values run from −2.42 to −0.92 for O.", "The lowest vibration at Γ, at 24 cm⁻¹, is too near zero to tell whether the crystal would distort."]}, "run_times": {"this_property": ["r²SCAN DFPT Γ-point phonons, permittivity and Born charges with their ground state (20 atoms, 36 k-points, further k-points of its own for the field's response): 62 s on 16 vCPUs (Intel Xeon)."]}}